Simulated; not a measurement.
{"property": "formation energy and charge levels of a defect in a 2D semiconductor or insulator", "host": "monolayer SnS₂ (1T)", "formula": "SnS2", "defect": "an adatom of I", "symbol": "I_ad", "series": ["Adatoms on monolayer SnS₂, with what is put in changing", "Monolayers with I as an adatom, with the host changing"], "method": "Plane-wave PAW DFT in our DFT code, on a free-standing monolayer that repeats only in its plane, with no symmetry and no vibrations. r²SCAN+rVV10 made 77 rough relaxations in a cell of 36 sites at one k-point, from different sites, remade bonds, random moves and net spins, and from the lowest neutral shapes among 120 relaxations in a learned potential. The search had no starts from the learned potential PET-MAD. In 3,051 other cases its starts gave a neutral form over 0.1 eV (4% of a typical gap) below the other first starts' in 1.0%, and such a form of another defect in 2.4%. That test covered only neutral states. r²SCAN+rVV10 relaxed the lowest few at each charge in the main cell of 108 sites at Γ, and HSE06, which has no dispersion here, relaxed the lowest few of those, and each charge's shape at the next. r²SCAN+rVV10 also tried HSE06's lowest. rev-vdW-DF2 relaxed only r²SCAN+rVV10's lowest, or failing that HSE06's. Each of these three functionals has its own lattice, which is held. Forces were brought under 0.025 eV/Å. The charges from −2 to +2 were tried. The screened hybrid is a single point on HSE06's structure. It is r²SCAN with a share of exact exchange that follows the sheet's calculated screening, from 13% at short range to 100% at long range. Spin–orbit coupling is only in the values that name it, which are single points with any moment along the normal. Each listed charge's lowest state in the main cell was tested by our DFT code's search for lower electronic states. A charged cell is corrected to a lone defect by our own form of the dielectric-slab correction (after Komsa and others, Phys. Rev. X 4, 031044), with r²SCAN+rVV10's static polarisabilities and the far atoms' potentials.", "lab_check_and_known_error": "This kind missed its lab check for levels, sites and ionisation energies, and passed it for the type of doping. The levels were measured by tunnelling in Mo and W dichalcogenides on substrates, while these sheets are free, and are themselves uncertain by 0.1 to 0.35 eV. With spin–orbit shifts added, HSE06's one-electron levels missed 21 measured depths by 0.30 eV on average (14% of the gap, against a mark of 10%), mostly by being shallower, and ordered 87% of clearly different pairs rightly. Its charge transition levels missed 12 by 0.29 eV (15%), the screened hybrid's by 0.27 (14%), and both ordered only 55% rightly. HSE06 had the measured type of doping in 24 of 26 cases, and the site, shape or spin in 10 of 14, some of them measured on thicker crystals, and two hosts' ionisation energies missed by 3% on average. Before doubtful measurements were set aside those were 25 of 29, 10 of 15 and, for three hosts, 6%. No formation energy was checked against a measurement. In r²SCAN+rVV10, and mostly in Mo and W dichalcogenides, a cell about twice as large moved formation energies and levels by 0.02 eV on average (under 1% of the mean energy or gap), though a shallow carrier's can move by 0.2. In that functional VASP repeated 49 formation energies to 0.02 eV on average (0.7% of their mean size), and 99 levels to under 0.01 eV (0.3% of the gap). In 59 cases from across this kind, a search with three times the starts found an HSE06 state that was over 0.1 eV lower (4% of a typical gap) at 10 of 195 charges, by up to 0.85 eV, though at none in a Mo or W dichalcogenide.", "definitions": "A defect counts as named while its guests stay near their sites and no other atom leaves its own by most of a bond. Other defects of the same atoms, such as swaps, weren't searched in full. Charge transition levels are thermodynamic, between the lowest shapes and spins found at each charge, and include the weakly screened energy of charging a sheet in vacuum. Of the band gaps, only the screened hybrid's and G₀W₀'s have that energy too, so a level just beyond another method's edge (a negative depth) can be inside a free sheet's gap. The screened hybrid's depths can be a few tenths of an eV too large, as its gap is mostly wider than G₀W₀'s and lacks spin–orbit coupling. A substrate or a dielectric would narrow the gap, and make donors and acceptors shallower. A carrier spreads over the cell if its mean weight on the outer half of the atoms is over 60% of that on all. A charge that is only such a carrier isn't counted, and a method that doesn't hold a charge has no value for its levels. A defect that is positive at mid-gap acts as a donor, and one that is negative as an acceptor, while a neutral one may still be a deep trap. There two charges are given where a level lies within 0.1 eV, and a neutral defect's spread carrier counts as given up. The screening length is 2π times the in-plane polarisability. One-electron levels are Kohn–Sham eigenvalues above that method's valence band, aligned by the far atoms with no charge correction. They're among the ten bands on either side of the last filled one, less those that spread over the cell. Without spin or spin–orbit coupling each holds two electrons. HSE06's solid reservoirs have r²SCAN+rVV10's cells, which are scaled to its own minimum unless they hold layers, chains or molecules. In a limit that is rich in one of the host's elements, the monolayer sets the other's, and no further compound is considered. A method in which the monolayer is unstable against its elements has no such limits. Heights count from the bent sheet, and nearest atoms are in Å from the defect's middle, with z along the normal. Moments are Hirshfeld's. A small v is a vacancy.", "notes": ["I_ad(0) is counted, in r²SCAN+rVV10 and the runs that start from it, with another shape. There: One I lies 2.71 Å beyond the sheet's outer plane of atoms, leaning from its nearest atom, with 1 S at 2.86 Å.", "At the charge +2, r²SCAN+rVV10 didn't hold a further hole at the defect.", "At the charge -2, r²SCAN+rVV10 didn't hold a further electron at the defect."], "host_values": {"lattice_constants_Å": {"HSE06": [3.66], "r²SCAN+rVV10": [3.655], "rev-vdW-DF2": [3.683]}, "bonds_in_HSE06_Å": {"Sn–S": [2.56]}, "band_gap_eV": {"HSE06": 2.52, "screened hybrid": 3.58, "r²SCAN+rVV10": 1.95, "rev-vdW-DF2": 1.48, "r²SCAN+rVV10 with spin–orbit coupling": 1.96, "G₀W₀ from r²SCAN, on HSE06's structure": 3.38}, "valence_band_from_the_vacuum_eV": {"HSE06": -7.44, "screened hybrid": -8.03, "r²SCAN+rVV10": -7.11, "rev-vdW-DF2": -6.95, "r²SCAN+rVV10 with spin–orbit coupling": -7.11}, "static_screening_length_in_r²SCAN+rVV10_Å": 46.2, "carriers_trapped_by_the_perfect_sheet": {"about": "In the same cells and methods, the sheet with no defect was searched for a pair of holes or of electrons that traps itself, from joined atoms and broken bonds, and in HSE06 for a single carrier, from a few distortions. A positive depth means that they are lower trapped than in the band, and a negative one that the state is metastable. No barrier to trapping was calculated, and none of this was checked against a measurement.", "states": [{"carriers": "two holes", "structure_in_HSE06": "Of the host's atoms, these have drawn together: S–S from 3.66 to 2.11 Å. Of the host's atoms, these have drawn apart: S–Sn from 2.56 to 3.73 Å and S–Sn from 2.56 to 3.74 Å. The sheet bends by 0.2 Å across the cell.", "transition": "(+2/0)", "above_the_valence_band_eV": {"HSE06": 0.08, "screened hybrid": 0.51, "r²SCAN+rVV10": -0.37}}]}, "formation_energy_eV_per_formula_unit": {"HSE06": -1.36, "r²SCAN+rVV10": -1.38, "rev-vdW-DF2": -1.11}}, "formation_energy_when_neutral_eV": {"caution": "Some of these results are doubtful; see the notes after them.", "from solid I (Cmce)": {"HSE06": 0.93, "r²SCAN+rVV10": 0.99, "rev-vdW-DF2": 0.92}, "notes_on_the_results": {"caution": ["At the charge 0, r²SCAN+rVV10 has another shape or spin than HSE06, and rev-vdW-DF2 starts from that."]}}, "energy_released_as_the_free_neutral_atom_joins_the_sheet_eV": {"HSE06": 0.21, "r²SCAN+rVV10": 0.46, "rev-vdW-DF2": 0.6}, "charge_with_the_Fermi_level_at_mid_gap": {"HSE06": "+1", "screened hybrid": "+1", "r²SCAN+rVV10": "+1", "rev-vdW-DF2": "+1"}, "charges_stable_within_the_gap": {"HSE06": [1, 0], "screened hybrid": [1, 0, -1]}, "charge_transition_levels": [{"transition": "(+1/0)", "caution": "Some of these results are doubtful; see the notes after them.", "from_the_vacuum_eV": {"HSE06": -5.87, "screened hybrid": -5.98, "r²SCAN+rVV10": -5.95, "rev-vdW-DF2": -5.95, "r²SCAN+rVV10 with spin–orbit coupling": -5.97}, "above_the_valence_band_eV": {"HSE06": 1.58, "screened hybrid": 2.04, "r²SCAN+rVV10": 1.16, "rev-vdW-DF2": 0.99, "r²SCAN+rVV10 with spin–orbit coupling": 1.14}, "below_the_conduction_band_eV": {"HSE06": 0.95, "screened hybrid": 1.54, "r²SCAN+rVV10": 0.79, "rev-vdW-DF2": 0.49, "r²SCAN+rVV10 with spin–orbit coupling": 0.82}, "notes_on_the_results": {"caution": ["At the charge 0, r²SCAN+rVV10 has another shape or spin than HSE06, and rev-vdW-DF2 starts from that."]}}, {"transition": "(0/-1)", "caution": "Some of these results are doubtful; see the notes after them.", "from_the_vacuum_eV": {"HSE06": -4.91, "screened hybrid": -4.93, "r²SCAN+rVV10": -5.08, "rev-vdW-DF2": -5.37, "r²SCAN+rVV10 with spin–orbit coupling": -5.09}, "above_the_valence_band_eV": {"HSE06": 2.53, "screened hybrid": 3.09, "r²SCAN+rVV10": 2.03, "rev-vdW-DF2": 1.57, "r²SCAN+rVV10 with spin–orbit coupling": 2.02}, "below_the_conduction_band_eV": {"HSE06": -0.01, "screened hybrid": 0.49, "r²SCAN+rVV10": -0.08, "rev-vdW-DF2": -0.09, "r²SCAN+rVV10 with spin–orbit coupling": -0.06}, "notes_on_the_results": {"caution": ["At the charge 0, r²SCAN+rVV10 has another shape or spin than HSE06, and rev-vdW-DF2 starts from that."]}}], "agreement_of_the_methods": "HSE06, r²SCAN+rVV10 and rev-vdW-DF2 agree on the sign of the formation energy from the elements, and span 0.07 eV, or 7% of the largest. HSE06, screened hybrid, r²SCAN+rVV10 and rev-vdW-DF2 agree on its charge at mid-gap. From the vacuum, the 4 functionals' (+1/0) levels span 0.11 eV, or 4% of HSE06's gap. From the vacuum, the 4 functionals' (0/-1) levels span 0.46 eV, or 18% of HSE06's gap.", "states": [{"charge": 1, "method": "HSE06", "net_spin_μB": 0, "structure": "One I lies 2.34 Å beyond the sheet's outer plane of atoms, in line with a site of S along the normal, with 1 S at 2.35 Å.", "Bader_charges_e": ["I +0.28"], "one_electron_levels_in_the_gap_eV": {"HSE06": [], "r²SCAN+rVV10 with spin–orbit coupling": []}, "charge_correction_eV": 0.68, "nearest_atoms": ["I 0.00 0.00 3.80", "S -0.01 0.00 1.45", "S 3.66 0.01 1.46", "S 1.84 3.17 1.46", "S 1.81 -3.19 1.46", "S -1.86 3.17 1.46", "S -1.83 -3.19 1.46", "S -3.68 0.01 1.46", "Sn 1.95 1.13 -0.03", "Sn -0.01 -2.26 -0.03", "Sn -1.97 1.13 -0.03"]}, {"charge": 0, "method": "HSE06", "net_spin_μB": 1, "structure": "One I lies 2.89 Å beyond the sheet's outer plane of atoms, leaning from its nearest atom, with 1 S at 2.95 Å.", "largest_moments_μB": ["I 0.75", "S 0.15"], "Bader_charges_e": ["I -0.12"], "one_electron_levels_in_the_gap_eV": {"HSE06": ["0.30 (×2): up, filled, 88% on I, 11% on S", "0.72: up, filled, 54% on I, 42% on S", "0.56 (×2): down, filled, 91% on I, 8% on S"], "r²SCAN+rVV10 with spin–orbit coupling": ["0.04: filled", "0.14: filled", "0.62: filled", "0.81: filled", "0.98: filled", "1.89: empty"]}, "nearest_atoms": ["I 0.00 0.00 4.35", "S 0.47 0.24 1.45", "S -3.20 0.24 1.46", "S -1.37 -2.94 1.46", "S -1.37 3.41 1.46", "S 2.30 -2.93 1.46", "Sn -1.39 1.31 0.01", "Sn 0.46 -1.90 0.01"], "next_states_found": [{"higher_by_eV": {"HSE06": 0.51}, "net_spin_μB": 1, "structure": "One I lies 2.35 Å beyond the sheet's outer plane of atoms, in line with a site of S along the normal, with 1 S at 2.36 Å."}]}, {"charge": -1, "method": "HSE06", "net_spin_μB": 0, "structure": "One I lies 2.59 Å beyond the sheet's outer plane of atoms, in line with a site of S on the sheet's far side along the normal, with 3 S at 3.35 (×2) and 3.37 Å. No covalent bond's length joins the I to the sheet.", "Bader_charges_e": ["I -0.50"], "one_electron_levels_in_the_gap_eV": {"HSE06": ["1.73 (×3): filled, 79% on I, 17% on S"], "r²SCAN+rVV10 with spin–orbit coupling": ["0.84 (×2): filled", "1.55 (×2): filled", "1.67 (×2): filled"]}, "charge_correction_eV": 0.76, "nearest_atoms": ["I 0.00 0.00 4.11", "S 1.87 1.09 1.55", "S -0.01 -2.17 1.54", "S -1.89 1.09 1.54", "Sn 1.82 -1.06 0.13", "Sn -0.01 2.12 0.13", "Sn -1.84 -1.06 0.12"], "next_states_found": [{"higher_by_eV": {"HSE06": 0.12}, "net_spin_μB": 0, "structure": "One I lies 2.77 Å beyond the sheet's outer plane of atoms, in line with a site of Sn along the normal, with 3 S at 3.48 (×2) and 3.49 Å and 1 Sn at 4.10 Å. No covalent bond's length joins the I to the sheet."}]}], "run_times": ["r²SCAN+rVV10 single point in our DFT code (36 atoms): 12 s on 4 vCPUs (AMD EPYC).", "r²SCAN+rVV10 rough relaxations of the search, up to eight in turn, in our DFT code, 17 runs (37 atoms): 60 to 5,446 s each on 4 vCPUs (AMD EPYC 9755).", "relaxations with a learned potential, and not DFT (37 atoms): 4 s on one shared H100.", "r²SCAN+rVV10 single point in our DFT code, 5 runs (108 to 109 atoms): 27 to 123 s each on 16 vCPUs (AMD EPYC, AMD EPYC 9755).", "r²SCAN+rVV10 relaxation in our DFT code, 12 runs (109 atoms): 123 to 5,195 s each on 16 vCPUs (AMD EPYC 9755, Intel Xeon 6975P-C).", "HSE06 single point in our DFT code (108 atoms): 14 s on one H100.", "HSE06 relaxation in our DFT code, 10 runs (109 atoms): 13 to 36 s each on one H100.", "HSE06 search for a lower electronic state in our DFT code, 3 runs (109 atoms): 30 to 40 s each on one H100.", "r²SCAN+rVV10 search for a lower electronic state in our DFT code, 4 runs (109 atoms): 147 to 392 s each on 16 vCPUs (AMD EPYC 9755, Intel Xeon 6975P-C).", "screened hybrid single point in our DFT code (108 atoms): 26 s on one H200.", "screened hybrid single point with a search for a lower electronic state in our DFT code, 3 runs (109 atoms): 33 to 85 s each on one H100.", "rev-vdW-DF2 single point in our DFT code (108 atoms): 23 s on 16 vCPUs (AMD EPYC).", "rev-vdW-DF2 relaxation with a search for a lower electronic state in our DFT code, 3 runs (109 atoms): 143 to 365 s each on 16 vCPUs (AMD EPYC 9755).", "r²SCAN+rVV10 spin–orbit single point in our DFT code (108 atoms): 13 s on one H200.", "r²SCAN+rVV10 spin–orbit single point with a search for a lower electronic state in our DFT code, 3 runs (109 atoms): 11 to 35 s each on one H100."]}